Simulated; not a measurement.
{"material": "amorphous Si₉₁B₉ oxynitride with 71% N", "nominal_atomic_percent": {"B": 3.68, "N": 41.94, "O": 17.13, "Si": 37.25}, "how_its_cells_were_made": "The learned potential PET-MAD-S 1.6 cooled 6 melts of about 99 atoms (starting temperature 3700 to 4400 K) at 100 to 120 K/ps, with its pressure corrected to DFT's, to 45% of their starting temperature, and then to 300 K in a few ps. VASP, in r²SCAN+rVV10 without spin, then relaxed each glass's atoms and volume at 0 K. Springs kept the hot anions from pairing. So fast a quench leaves more disorder than a real glass has, and the composition may really crystallise or unmix.", "caution": "Some of these results are doubtful; see the notes after them.", "cell": "Number 4 of 6. One cell's values scatter about the glass's.", "atoms_in_the_cell": {"B": 4, "N": 42, "O": 17, "Si": 37}, "structure": {"method": "A learned potential's quench, last relaxed in r²SCAN+rVV10 by our DFT code.", "cubic_cell_side_angstrom": 10.297, "positions_angstrom": {"B": [[6.24, 4.06, 5.01], [1.93, 4.62, 10.01], [5.33, 9.87, 2.82], [5.54, 1.0, 9.03]], "N": [[0.93, 4.78, 9.22], [9.62, 6.53, 0.48], [10.0, 4.87, 3.91], [5.7, 8.66, 9.12], [0.57, 2.59, 0.72], [10.18, 0.04, 10.19], [4.0, 5.42, 6.65], [2.79, 5.1, 4.44], [8.12, 6.67, 2.44], [3.29, 7.8, 5.25], [3.31, 7.89, 8.04], [10.09, 8.33, 5.97], [4.21, 0.54, 8.55], [2.92, 4.17, 0.58], [3.33, 1.59, 0.88], [6.5, 1.77, 8.28], [3.27, 7.2, 2.59], [1.87, 1.56, 8.75], [0.65, 0.45, 4.5], [6.15, 1.43, 5.44], [5.47, 1.06, 2.69], [5.18, 9.45, 4.16], [9.01, 3.26, 6.08], [5.45, 6.52, 3.6], [5.8, 0.71, 0.11], [2.33, 10.1, 6.5], [4.98, 3.53, 4.55], [8.28, 1.82, 0.39], [0.59, 7.55, 8.62], [2.38, 9.46, 10.16], [3.44, 1.01, 4.55], [7.36, 4.5, 4.23], [9.26, 2.31, 3.17], [5.35, 8.84, 1.74], [9.28, 5.86, 7.57], [1.87, 2.95, 3.18], [1.08, 5.63, 2.16], [6.44, 4.09, 6.59], [5.07, 9.44, 6.52], [7.78, 9.01, 0.46], [1.49, 2.46, 6.11], [3.98, 2.68, 6.84]], "O": [[7.76, 9.61, 5.31], [7.94, 3.97, 8.71], [8.83, 4.31, 1.45], [5.06, 6.04, 0.92], [7.9, 8.32, 7.55], [8.98, 10.18, 2.35], [7.27, 6.72, 9.86], [2.43, 6.89, 0.12], [5.02, 4.57, 9.08], [5.4, 3.34, 1.07], [6.18, 6.49, 7.58], [9.59, 2.21, 8.46], [1.14, 0.52, 2.13], [7.75, 6.99, 5.17], [1.54, 6.26, 6.55], [9.96, 0.56, 6.83], [0.9, 8.3, 1.75]], "Si": [[4.5, 9.14, 8.04], [1.9, 7.0, 1.66], [0.67, 9.87, 5.98], [6.87, 7.56, 8.55], [7.93, 2.41, 9.11], [3.65, 4.08, 5.63], [2.66, 1.51, 7.16], [1.38, 4.66, 3.55], [10.08, 0.77, 3.13], [3.73, 9.55, 5.32], [1.9, 1.72, 4.49], [8.7, 0.1, 0.74], [3.72, 6.6, 4.11], [4.89, 7.18, 2.09], [0.21, 7.03, 7.03], [4.96, 1.78, 4.21], [8.91, 3.67, 4.33], [8.18, 7.31, 0.81], [2.12, 7.98, 9.24], [3.03, 6.88, 6.66], [10.17, 6.08, 9.25], [9.61, 5.64, 2.11], [7.16, 6.23, 3.82], [5.73, 2.37, 6.8], [6.1, 9.35, 0.31], [0.41, 1.6, 9.6], [5.35, 5.14, 7.61], [9.3, 2.81, 1.48], [10.16, 2.17, 6.73], [5.02, 1.75, 1.22], [2.99, 0.7, 9.75], [8.36, 8.27, 5.97], [8.31, 4.48, 7.18], [2.15, 2.75, 1.45], [4.6, 4.58, 0.36], [1.08, 9.68, 0.96], [6.2, 10.0, 5.4]]}}, "density": {"method": "The volume that VASP's r²SCAN+rVV10 gave after the learned potential's quench.", "known_error": "It was 4% from the measured density (root mean square) in 45 oxide glasses and dense films.", "g_per_cm3": 2.95}, "thermal_conductivity": {"method": "Calculated by the harmonic theory of Allen and Feldman, in r²SCAN+rVV10 without spin, by our plane-wave PAW DFT code. That relaxed the cell's atoms again at its volume, to 0.003 eV/Å, and found its force constants by perturbation theory, at 500 eV and Γ. They were interpolated to 4×4×4 wavevectors, with the long-ranged forces of the Born charges. A mode's diffusivity sums its couplings to the others by the heat flux, and we gave that sum's delta function a Gaussian's standard deviation of 1.8 meV, which is four spacings of the lower half of the modes. The modes have Bose–Einstein statistics, and the structure is frozen at every temperature. Anharmonicity, the long free paths of sound waves, any electrons' heat and a film's interfaces are left out.", "known_error": "It usually reads low, and it failed its check on films. For about 55 bulk oxide glasses at room temperature, it gave a median 0.8 of the measured value, and 0.65 to 1.1 for eight in ten. About a quarter of those were measured as diffusivities, which we multiplied by our own heat capacities. For 19 oxide and nitride films the median was 0.8 too, but that range was 0.5 to 1.6, and it predicted the changes between one laboratory's films no better than assuming none. In–Zn and In–Ga–Zn oxides read 0.45 to 0.75, and no oxide of Hf or Zr could be checked. Other temperatures are nearly unchecked, and the cold values can be much lower still, as Si₃N₄'s was at 100 K.", "cautions": ["Some of these results are doubtful; see the notes after them."], "at_300_k_w_per_m_k": 1.28, "along_x_y_and_z_at_300_k_w_per_m_k": [1.21, 1.23, 1.41], "by_temperature_w_per_m_k": {"100 K": 0.465, "150 K": 0.752, "200 K": 0.978, "250 K": 1.15, "300 K": 1.28, "400 K": 1.46, "500 K": 1.57, "600 K": 1.65}, "notes_on_the_results": {"cautions": ["In this cell, halving or doubling the Gaussian changes the value at 100 K by 18%."]}}, "dielectric_response": {"method": "Perturbation theory in r²SCAN+rVV10 by our DFT code, on a shifted 2×2×2 mesh, with the ions' part from the harmonic modes at Γ. One soft mode can dominate that part in a cell.", "known_error": "These weren't themselves checked against measurements. In 356 oxide cells both constants were a median 2% above those of a method in VASP, whose static constant erred by about 25% against measured oxides. That one was 1.6 to 1.8 times too high for five of nine films with much La or Zr, and only 0.4 to 0.6 of the four highest measured constants, those of Nb₂O₅, SrTa₂O₆, LaLuO₃ and a bismuth borate.", "electronic_dielectric_constant": 3.68, "static_dielectric_constant": 7.61, "mean_born_charges_e": {"B": 2.01, "N": -2.34, "O": -1.94, "Si": 3.33}}, "notes_on_the_results": {"caution": ["In this cell, as last relaxed in r²SCAN+rVV10 by our DFT code, boron has only two neighbours within 2 Å at 1 of 4 sites. The learned potential's fast quench often leaves such atoms, which a real glass needn't have. In r²SCAN+rVV10, cells with them typically have a harmonic mode at 1,800 to 2,100 cm⁻¹, which cells without them lack."]}, "run_times": ["r²SCAN+rVV10 relaxation, perturbation theory with a field and Allen–Feldman sums in our DFT code (100 atoms): 405 s on 16 vCPUs (AMD EPYC)."]}